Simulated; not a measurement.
{"formula": "Fe2TiO5", "space_group": "Cmcm", "property": "electronic permittivity and Born charges", "method": {"name": "HSE06 perturbation theory, with the ions held, on the structure from r²SCAN+U (U = 2.5 eV on Fe and 1.4 eV on Ti), in its magnetic order and averaged over that order's domains", "program": "dft", "known_error": "In our tests of HSE06 on 15 magnetic insulators, beside four in which it gave no value or didn't finish, the electronic permittivity was typically 6% from the measured one, and no crystal's mean error was much over 10%, except in two compounds of Eu, whose values were 20 and 51% too high."}, "notes": ["The indices and the reflectance, at normal incidence, hold well below the gap and above the vibrations, and the polarisability is by Clausius and Mossotti's relation. A single permittivity is a mean over directions, and the single index and the reflectance follow from the mean electronic permittivity. The principal indices are listed lowest first, and the birefringence is their spread.", "Tensors have x along a and y in the plane of a and b, and a Born tensor is that of the atom at its site's listed position, with a row for each direction of the field. An element's sites are numbered in the structure's order.", "The structure's stability wasn't tested in HSE06.", "The remaining notes are on the crystal's structure and ground state.", "A real form can lie above another if it is made at high pressure or temperature. DFT can also misrank two forms, as r²SCAN puts rutile above anatase, and hcp Co above bcc.", "In our tests on oxides, the gap in r²SCAN with a U missed measured ones by 0.5 eV on average, and was about as often too wide as too narrow.", "r²SCAN+U can choose the wrong magnetic order, or give one to a crystal that really has none."], "values": {"electronic_permittivity": 5.16, "refractive_index": 2.27, "principal_refractive_indices": [2.243, 2.283, 2.286], "birefringence": 0.044, "reflectance_below_the_gap": 0.151, "electronic_polarisability_Å3_per_formula_unit": 12.7, "electronic_permittivity_tensor": [[5.23, 0, 0], [0, 5.03, 0], [0, 0, 5.21]], "born_charges_e": [{"site": "Fe", "mean": 3.83, "tensor": [[3.85, 0, 0], [0, 3.97, 0.12], [0, -0.04, 3.68]]}, {"site": "Ti", "mean": 5.42, "tensor": [[5.0, 0, 0], [0, 4.84, 0], [0, 0, 6.41]]}, {"site": "O1", "mean": -2.68, "tensor": [[-4.1, 0, 0], [0, -1.62, 0], [0, 0, -2.32]]}, {"site": "O2", "mean": -2.64, "tensor": [[-0.93, 0, 0], [0, -3.51, -0.99], [0, -1.47, -3.47]]}, {"site": "O3", "mean": -2.56, "tensor": [[-3.37, 0, 0], [0, -2.07, 0.4], [0, 0.18, -2.25]]}]}, "measured": ["Measured: refractive index 2.39 (pseudobrookite, at 589 nm)."], "structure": {"cell": {"a": 3.734, "b": 9.875, "c": 9.945}, "sites": [["Fe", "8f", 0, 0.14, 0.0623], ["Ti", "4c", 0, 0.8191, 0.25], ["O", "4c", 0, 0.2527, 0.25], ["O", "8f", 0, 0.0474, 0.6188], ["O", "8f", 0, 0.3064, 0.5783]], "relaxed_in": "r²SCAN+U (U = 2.5 eV on Fe and 1.4 eV on Ti)", "starting_structure": "a calculated one from the Materials Project"}, "ground_state": {"method": "r²SCAN+U", "program": "dft", "energy_above_hull_meV_per_atom": 28, "magnetic_order": "antiferromagnetic"}, "notes_on_the_results": {"notes": ["The remaining notes are on the crystal's structure and ground state.", "Another structure of this formula, one from the Materials Project in space group Cmc2_1, lies 9 meV per atom below the crystal."]}, "run_times": {"this_property": ["HSE06 single point (32 atoms, 12 k-points, spin-polarised): 44 s on 16 vCPUs (AMD EPYC).", "HSE06 DFPT permittivity and Born charges with their ground state (32 atoms, 12 k-points, spin-polarised): 22 min on 32 vCPUs (AMD EPYC).", "Together these used 12 vCPU-hours."]}}